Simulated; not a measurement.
{"formula": "Cu3Ag", "space_group": "C2/m", "property": "plasma frequency and Fermi velocity", "method": {"name": "r²SCAN", "program": "The DFT code and BoltzTraP2 26.3.1", "known_error": "In our tests on 28 metals, its plasma frequencies missed the measured ones by 13% in the median and were mostly too high, most of all in the magnets Fe and FeSn, at 1.7 and 2.6 times the measured."}, "notes": ["BoltzTraP2 interpolated the bands from 12751 irreducible k-points. The sums over the Fermi surface are at 300 K, without spin–orbit coupling. The plasma frequency is Drude's, unscreened. All electrons are taken to have one mean free path λ, which isn't calculated. Correlations that make electrons heavier are left out."], "caution": "The crystal's structure or ground state is in some doubt; see the notes after the results.", "structure": {"cell": {"a": 8.293, "b": 3.735, "c": 7.467, "beta": 116.4}, "sites": [["Cu", "2a", 0, 0, 0], ["Cu", "2c", 0, 0, 0.5], ["Cu", "4i", 0.2457, 0, 0.3848], ["Cu", "4i", 0.4964, 0, 0.7309], ["Ag", "4i", 0.2534, 0, 0.8661]], "relaxed_in": "r²SCAN", "starting_structure": "a calculated one from the Open Quantum Materials Database"}, "values": {"plasma_frequency_eV": 8.44, "rms_fermi_velocity_1e5_m_per_s": 11.3, "resistivity_times_mean_free_path_1e-16_ohm_m2": 7.93, "lowest_plasma_frequency_eV": 8.23, "highest_plasma_frequency_eV": 8.65, "resistivity_times_mean_free_path_along_best_axis_1e-16_ohm_m2": 7.67, "resistivity_times_mean_free_path_along_worst_axis_1e-16_ohm_m2": 8.22}, "ground_state": {"method": "r²SCAN", "program": "dft", "energy_above_hull_meV_per_atom": 92, "magnetic_order": "none"}, "notes_on_the_results": {"notes": ["The plasma frequency is 8.65 eV at 5° from the normal to the bc plane, 8.44 along b and 8.23 at 5° from c, with a root mean square of 8.44. On their own k-mesh, these sums have 0.28 states per eV and atom at the Fermi level.", "The resistivity times λ is 7.67 × 10⁻¹⁶ Ω m² at 12° from the normal to the bc plane, 7.91 along b and 8.22 at 12° from c, with a harmonic mean of 7.93.", "The remaining notes are on the crystal's structure and ground state.", "Another structure of this formula, one from OQMD in space group P4/nmm, lies 34 meV per atom below the crystal."]}, "run_times": {"this_property": ["r²SCAN single point with band energies, 26 runs (8 atoms, 480 k-points): from 11 s (bands at 216 k-points) to 21 s (bands at 981 k-points) on 16 vCPUs (AMD EPYC), summing to 7.4 min.", "BoltzTraP2, band interpolation and Boltzmann transport, 3 runs (8 atoms, 5 bands): from 10 s (216 irreducible k-points) to 17 s (1,440 irreducible k-points) on 4 vCPUs (Intel Xeon), summing to 38 s.", "BoltzTraP2, band interpolation and Boltzmann transport, 2 runs (8 atoms, 5 bands): 53 s (4,437 irreducible k-points) and 7.1 min (12,751 irreducible k-points) on 32 vCPUs (Intel Xeon).", "Together these used 6.3 vCPU-hours."]}}